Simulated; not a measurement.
{"material": "amorphous Al₈₆Mg₁₄ oxide", "nominal_atomic_percent": {"Al": 35.39, "Mg": 5.76, "O": 58.85}, "how_its_cells_were_made": "The learned potential PET-MAD-S 1.6 cooled 6 melts of about 102 atoms (starting temperature 3100 to 3500 K) at 68 to 77 K/ps, with its pressure corrected to DFT's, to 45% of their starting temperature, and then to 300 K in a few ps. VASP, in r²SCAN+rVV10 without spin, then relaxed each glass's atoms and volume at 0 K. Springs kept the hot anions from pairing. So fast a quench leaves more disorder than a real glass has, and the composition may really crystallise or unmix.", "cell": "Number 4 of 6. One cell's values scatter about the glass's.", "atoms_in_the_cell": {"Al": 36, "Mg": 6, "O": 60}, "structure": {"method": "A learned potential's quench, last relaxed in r²SCAN+rVV10 by our DFT code.", "cubic_cell_side_angstrom": 10.477, "positions_angstrom": {"Al": [[6.65, 4.36, 3.65], [9.59, 2.98, 4.4], [3.8, 1.15, 7.04], [5.09, 7.94, 4.57], [3.46, 6.04, 2.44], [10.12, 9.21, 7.63], [6.9, 2.15, 9.64], [0.2, 4.12, 9.47], [2.75, 3.93, 8.04], [10.09, 0.44, 3.0], [3.38, 8.86, 7.01], [4.77, 4.42, 0.16], [9.99, 8.04, 3.07], [2.2, 2.02, 4.18], [2.89, 8.58, 1.17], [1.39, 1.77, 1.02], [2.24, 7.87, 4.16], [5.47, 0.59, 5.06], [7.73, 9.6, 1.78], [1.0, 0.22, 5.91], [7.95, 8.2, 9.93], [10.38, 9.31, 0.08], [9.73, 6.83, 5.56], [8.75, 5.46, 2.75], [4.51, 3.69, 5.61], [9.95, 6.42, 0.32], [4.02, 1.71, 9.87], [9.85, 4.43, 6.94], [6.04, 6.79, 1.62], [1.95, 10.28, 9.29], [5.41, 6.96, 8.87], [8.44, 1.38, 6.76], [7.56, 5.07, 9.18], [7.41, 1.92, 2.21], [4.19, 2.79, 2.57], [6.83, 5.89, 6.28]], "Mg": [[2.5, 6.54, 9.64], [4.78, 10.13, 2.51], [7.55, 9.09, 5.44], [1.92, 4.78, 5.04], [5.1, 9.66, 9.46], [9.41, 1.34, 10.0]], "O": [[4.9, 7.08, 2.98], [9.85, 5.19, 1.52], [0.55, 8.11, 4.46], [5.94, 4.72, 5.21], [8.98, 9.51, 3.09], [5.43, 6.2, 0.04], [9.17, 2.89, 6.13], [10.22, 7.91, 1.31], [0.22, 0.03, 9.11], [8.52, 5.61, 6.31], [7.95, 2.17, 0.59], [3.41, 10.23, 8.36], [0.34, 2.74, 0.02], [4.3, 1.15, 3.66], [9.16, 8.29, 6.4], [9.88, 0.3, 6.66], [2.34, 6.17, 3.73], [6.38, 7.42, 5.62], [7.24, 0.57, 5.72], [1.71, 8.86, 10.31], [3.42, 4.77, 9.46], [9.02, 6.81, 3.83], [0.87, 0.55, 4.17], [6.13, 2.89, 2.95], [9.08, 4.32, 8.64], [1.47, 9.26, 6.97], [6.47, 8.37, 9.01], [9.64, 8.28, 9.13], [8.41, 4.16, 3.86], [0.82, 3.22, 4.4], [8.1, 1.61, 8.46], [4.37, 9.36, 0.74], [2.35, 2.24, 2.37], [8.58, 9.82, 0.24], [3.34, 4.56, 6.54], [5.57, 1.03, 9.43], [3.48, 3.47, 4.2], [8.96, 1.76, 3.23], [0.26, 0.37, 1.36], [6.63, 0.38, 2.09], [8.26, 6.41, 10.12], [5.83, 9.46, 4.13], [2.52, 1.0, 10.42], [0.7, 5.79, 9.76], [2.34, 1.36, 5.98], [4.34, 4.64, 1.95], [6.4, 5.79, 7.98], [3.48, 2.36, 8.32], [0.98, 3.81, 7.92], [5.04, 2.11, 6.12], [3.5, 7.95, 5.42], [6.36, 3.86, 9.73], [7.13, 8.08, 1.26], [2.89, 6.85, 1.03], [0.43, 5.61, 6.02], [3.86, 7.62, 8.32], [2.73, 8.95, 2.87], [7.01, 5.55, 2.4], [4.51, 10.13, 6.31], [4.5, 2.67, 0.72]]}}, "density": {"method": "The volume that VASP's r²SCAN+rVV10 gave after the learned potential's quench.", "known_error": "It was 4% from the measured density (root mean square) in 45 oxide glasses and dense films.", "g_per_cm3": 3.0}, "thermal_conductivity": {"method": "Calculated by the harmonic theory of Allen and Feldman, in r²SCAN+rVV10 without spin, by our plane-wave PAW DFT code. That relaxed the cell's atoms again at its volume, to 0.003 eV/Å, and found its force constants by perturbation theory, at 500 eV and Γ. They were interpolated to 4×4×4 wavevectors, with the long-ranged forces of the Born charges. A mode's diffusivity sums its couplings to the others by the heat flux, and we gave that sum's delta function a Gaussian's standard deviation of 1.5 meV, which is four spacings of the lower half of the modes. The modes have Bose–Einstein statistics, and the structure is frozen at every temperature. Anharmonicity, the long free paths of sound waves, any electrons' heat and a film's interfaces are left out.", "known_error": "It usually reads low, and it failed its check on films. For about 55 bulk oxide glasses at room temperature, it gave a median 0.8 of the measured value, and 0.65 to 1.1 for eight in ten. About a quarter of those were measured as diffusivities, which we multiplied by our own heat capacities. For 19 oxide and nitride films the median was 0.8 too, but that range was 0.5 to 1.6, and it predicted the changes between one laboratory's films no better than assuming none. In–Zn and In–Ga–Zn oxides read 0.45 to 0.75, and no oxide of Hf or Zr could be checked. Other temperatures are nearly unchecked, and the cold values can be much lower still, as Si₃N₄'s was at 100 K.", "at_300_k_w_per_m_k": 1.45, "along_x_y_and_z_at_300_k_w_per_m_k": [1.4, 1.46, 1.49], "by_temperature_w_per_m_k": {"100 K": 0.552, "150 K": 0.886, "200 K": 1.14, "250 K": 1.32, "300 K": 1.45, "400 K": 1.62, "500 K": 1.71, "600 K": 1.77}}, "dielectric_response": {"method": "Perturbation theory in r²SCAN+rVV10 by our DFT code, on a shifted 2×2×2 mesh, with the ions' part from the harmonic modes at Γ. One soft mode can dominate that part in a cell.", "known_error": "These weren't themselves checked against measurements. In 356 oxide cells both constants were a median 2% above those of a method in VASP, whose static constant erred by about 25% against measured oxides. That one was 1.6 to 1.8 times too high for five of nine films with much La or Zr, and only 0.4 to 0.6 of the four highest measured constants, those of Nb₂O₅, SrTa₂O₆, LaLuO₃ and a bismuth borate.", "electronic_dielectric_constant": 2.73, "static_dielectric_constant": 7.97, "mean_born_charges_e": {"Al": 2.68, "Mg": 2.01, "O": -1.81}}, "run_times": ["r²SCAN+rVV10 relaxation, perturbation theory with a field and Allen–Feldman sums in our DFT code (102 atoms): 422 s on 16 vCPUs (AMD EPYC)."]}